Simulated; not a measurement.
{"formula": "Mg8NiRh2", "space_group": "C2/m", "property": "optical response and colour of a metal", "method": {"name": "r²SCAN", "program": "dft", "known_error": "In our tests on 21 metals, its reflectance near 633 nm missed the measured one by 4 percentage points in the median, but by 19 to 28 in copper, TiN and AuAl₂, and in an earlier test by 38 in VN."}, "notes": ["The spectrum is that of independent particles, without local fields or spin–orbit coupling. The free electrons' damping isn't calculated, but taken as 0.1 eV. The transitions between bands are smeared by 0.1 eV, and their lifetimes, which would smooth peaks and dips, are left out.", "A reflectance is a flat surface's at normal incidence, and the colour is that of its mirror reflection in daylight. They and ε are means over polarisations. The film is free-standing and has that mean ε, and the sunlight is AM1.5G. The sphere is far smaller than the wavelength, and a value for a range is a mean over photon energy. The dip is the lowest clear local minimum from 390 to 750 nm, and its place is only rough.", "The lowest plasmon is taken as the first energy at which ε₁ rises through zero with an ε₂ under 2, or under 5 if that zero is sharp. The strongest peak of energy loss can lie far higher. Over 8 eV ε₁ often grazes zero, so the plasmon can be many eV wide, and another zero could have counted. Its energy hasn't been tested against measurement."], "caution": "The crystal's structure or ground state is in some doubt; see the notes after the results.", "values": {"unscreened_plasma_energy_of_free_electrons_eV": 4.61, "least_unscreened_plasma_energy_over_polarisations_eV": 4.21, "polarisation_of_plasmon_and_onset": "in the direction in which the crystal conducts best", "lowest_plasmon_eV": 12.82, "interband_onset_eV": null, "reflectance_percent": {"450 nm": 56, "550 nm": 55, "633 nm": 55, "650 nm": 55}, "permittivity_at_633_nm": {"ε1": -3.3, "ε2": 16}, "dip_in_reflectance": {"wavelength_nm": 520, "reflectance_percent": 55}, "interband_ε2": {"0.5 eV": 52, "0.75 eV": 53, "1 eV": 37, "1.25 eV": 23, "1.5 eV": 20, "2 eV": 16, "3 eV": 13, "5 eV": 4.0}, "plasmonic_quality_−ε1/ε2_at_633_nm": 0.2, "colour_CIELAB": {"L*": 79, "a*": 1, "b*": -1, "C*": 1}, "sunlight_absorbed_by_an_opaque_piece_percent": 37, "daylight_through_a_10_nm_film_percent": 26, "width_of_hyperbolic_range_eV": 0.0, "absorption_of_a_small_sphere_in_water_um2_per_um3": {"400 to 700 nm": 18, "700 to 1350 nm": 5.7}, "mean_interband_ε2_from_800_to_2500_nm": 36}, "structure": {"cell": {"a": 13.739, "b": 4.513, "c": 6.939, "beta": 118.09}, "sites": [["Mg", "4i", 0.1163, 0, 0.4436], ["Mg", "4i", 0.1732, 0, 0.9176], ["Mg", "4i", 0.3506, 0, 0.7941], ["Mg", "4i", 0.4629, 0, 0.2753], ["Ni", "2a", 0, 0, 0], ["Rh", "4i", 0.2881, 0, 0.3521]], "relaxed_in": "r²SCAN", "starting_structure": "a calculated one from the Alexandria database"}, "ground_state": {"method": "r²SCAN", "program": "dft", "energy_above_hull_meV_per_atom": 53, "magnetic_order": "none"}, "notes_on_the_results": {"notes": ["The free electrons' plasma energy is 4.61 eV (4.8 along b, 4.8 at 49° from a and 4.2 at 21° from c). The plasmon is given for light polarised in the direction in which the crystal conducts best. With the transitions between bands, the lowest plasmon lies at 12.82 eV, where that polarisation's ε₁ rises through zero and ε₂, with the free electrons' part, is 0.66.", "For light polarised in the direction in which the crystal conducts best, the ε₂ of the transitions between bands is already over 1 at 0.3 eV, the lowest energy that is looked at, so no onset is given. A clear window, in which it stays under 1 just above the plasmon, is looked for only where the plasmon lies under 5 eV.", "At 633 nm, depending on the polarisation, the reflectance runs from 53 to 60%, a contrast of 7 points.", "The absorption of a small sphere of it in water has no strong, clear peak between 0.5 and 5 eV, but rises to 131 μm² per μm³ by 5 eV. The sphere's plasmon needs ε₁ near −3.5 and a small ε₂.", "The remaining notes are on the crystal's structure and ground state.", "The crystal's relaxation moved far from the starting structure."]}, "run_times": {"this_property": ["r²SCAN single point with independent-particle optics (11 atoms, 320 k-points, 80-point k-mesh for the optics, 140 bands, k·p interpolation between the k-points): 44 s on 16 vCPUs (AMD EPYC)."]}}